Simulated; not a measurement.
{"formula": "Ag2Ga4Al3", "space_group": "P-1", "property": "relaxed structure and formation energy", "method": {"name": "r²SCAN", "program": "dft", "known_error": "On alloys and other crystals with few anions or none in our tests, it missed measured formation enthalpies by 0.05 eV per atom and volumes by 1.5% on average. Its competing phases and elements may have used any of our builds. Put on one zero, their energies agreed within 0.13 meV per atom in nine of ten, but about one magnetic run in fifty ended in another state."}, "notes": ["The hull is built from a list of measured and predicted phases of these elements, in the same method. Most of those were relaxed by a learned potential and then loosely by DFT, which in a few left the potential's cell as it was.", "In our tests the cohesive energies of 22 transition metals missed by 0.4 eV per atom on average, and a compound carries its elements' errors in proportion.", "The states at the Fermi level are averaged over about 0.1 eV.", "A label such as Ga1 counts that element's sites, in the structure's order.", "The formation energy is relative to fcc Ag, α-Ga and fcc Al.", "Our list of phases has no other structure of this formula, so none was compared."], "structure": {"cell": {"a": 4.498, "b": 4.737, "c": 8.379, "alpha": 90.98, "beta": 79.75, "gamma": 64.49}, "sites": [["Ag", "2i", 0.0012, 0.6488, 0.7118], ["Ga", "2i", 0.3583, 0.3274, 0.9478], ["Ga", "2i", 0.3564, -0.0235, 0.6717], ["Al", "1a", 0, 0, 0], ["Al", "2i", 0.2833, 0.7006, 0.3896]], "relaxed_in": "r²SCAN", "before_relaxation": {"source": "a calculated one from the Alexandria database", "space_group": "P-1", "cell": {"a": 4.531, "b": 4.978, "c": 8.363, "alpha": 85.66, "beta": 75.43, "gamma": 63.51}, "sites": [["Ag", "2i", 0.0227, 0.6837, 0.7199], ["Ga", "2i", 0.3611, 0.334, 0.9557], ["Ga", "2i", 0.3774, 0.0176, 0.673], ["Al", "1a", 0, 0, 0], ["Al", "2i", 0.2614, 0.6354, 0.3886]]}}, "values": {"formation_energy_eV_per_atom": 0.106, "energy_above_hull_meV_per_atom": 125, "cohesive_energy_eV_per_atom": 2.99, "band_gap_eV": 0.0, "states_at_fermi_level_per_eV_per_atom": 0.29, "unenhanced_sommerfeld_coefficient_mJ_per_K2_per_mol_of_atoms": 0.68, "density_g_per_cm3": 6.06, "volume_Å3_per_atom": 17.52, "magnetic_order": "none", "dimensions_of_bonding": 3, "is_polar": false, "nearest_neighbours_Å": {"Ag–Ga": 2.65, "Ga–Al": 2.66}, "neighbours": {"Ag": "5 Ga at 2.65 to 2.99 Å and 5 Al at 2.69 to 2.99 Å", "Ga1": "4 Al at 2.67 to 2.97 Å, 4 Ga at 2.68 to 3.02 Å and 2 Ag at 2.82 and 2.99 Å", "Ga2": "3 Ag (1 at 2.65, 1 at 2.72 and 1 at 2.86 Å), 5 Al at 2.66 to 2.90 Å and 2 Ga at 2.83 and 2.99 Å", "Al1": "8 Ga at 2.67 to 2.90 Å and 2 Ag at 2.91 Å", "Al2": "5 Ga at 2.66 to 2.97 Å, 4 Ag at 2.69 to 2.99 Å and 2 Al at 3.01 and 3.14 Å"}, "shortest_distances_of_other_pairs_Å": {"Ag–Ag": 3.8}, "lowest_mixture_of_other_formulas": [{"formula": "AgAl", "space_group": "Pmmn", "share_of_atoms": 0.444, "formation_energy_eV_per_atom": -0.043, "structure_is_from": "Alexandria"}, {"formula": "Ga", "share_of_atoms": 0.444}, {"formula": "Al", "share_of_atoms": 0.111}], "energy_above_that_mixture_meV_per_atom": 125}, "notes_on_the_results": {"notes": ["DFT reaches this structure both by itself and after a learned potential has taken the relaxation's first steps. No distortion of lower symmetry was looked for, except any that an order of spins or orbitals brings, so the crystal may be unstable against one.", "No moments survive from a start with parallel spins."]}, "run_times": {"relaxation_and_ground_state": ["The learned potential PET-MAD, first guess at the structure, which DFT may not use (9 atoms): 11 s on 4 vCPUs (AMD EPYC).", "r²SCAN single point, 3 runs (9 atoms): from 7 s (60 k-points, spin-polarised) to 26 s (72 k-points, spin-polarised) on 4 vCPUs, summing to 54 s.", "r²SCAN single point, 2 runs (9 atoms): 16 s (224 k-points, spin-polarised, light settings) and 20 s (550 k-points) on 16 vCPUs (Intel Xeon).", "r²SCAN relaxation, 5 runs (9 atoms): from 6 s (108 k-points, 2 steps) to 53 s (550 k-points, 10 steps) on 16 vCPUs (Intel Xeon), summing to 2.7 min.", "r²SCAN single point with band energies (9 atoms, 288 k-points, bands at 751 k-points): 19 s on 16 vCPUs (Intel Xeon).", "Together these used 62 vCPU-minutes."]}}